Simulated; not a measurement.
{"formula": "Sc2RhSn6", "space_group": "Cmmm", "property": "relaxed structure and formation energy", "method": {"name": "r²SCAN", "program": "dft", "known_error": "On alloys and other crystals with few anions or none in our tests, it missed measured formation enthalpies by 0.05 eV per atom and volumes by 1.5% on average. Its competing phases and elements may have used any of our builds. Put on one zero, their energies agreed within 0.13 meV per atom in nine of ten, but about one magnetic run in fifty ended in another state."}, "notes": ["A learned potential took the relaxation's first steps, and DFT finished it. No distortion of lower symmetry was looked for, except any that an order of spins or orbitals brings, so the crystal may be unstable against one.", "The values with spin–orbit coupling rest on a further run, with no atom moved. All the others leave it out.", "The hull is built from a list of measured and predicted phases of these elements, in the same method. Most of those were relaxed by a learned potential and then loosely by DFT, which in a few left the potential's cell as it was.", "In our tests the cohesive energies of 22 transition metals missed by 0.4 eV per atom on average, and a compound carries its elements' errors in proportion.", "The states at the Fermi level are averaged over about 0.1 eV.", "A label such as Sn1 counts that element's sites, in the structure's order.", "The formation energy is relative to hcp Sc (ferromagnetic in r²SCAN, unlike the real metal; the moments lower that metal by about 40 meV per Sc atom), fcc Rh and grey Sn.", "Our list of phases has no other structure of this formula, so none was compared.", "r²SCAN puts grey tin, the reference for Sn, about 0.1 eV per atom too far below white tin, the metal (against the real difference in Mehl et al., arXiv:2010.07168). So a metal's formation energy can be about 0.1 eV too high for each Sn atom, as our fit to measured intermetallics also finds, with a wide scatter. That changes its energy above the hull only where elemental Sn is a competing phase."], "values": {"formation_energy_eV_per_atom": -0.435, "energy_above_hull_meV_per_atom": 25, "cohesive_energy_eV_per_atom": 4.11, "band_gap_eV": 0.0, "states_at_fermi_level_per_eV_per_atom": 0.48, "unenhanced_sommerfeld_coefficient_mJ_per_K2_per_mol_of_atoms": 1.13, "density_g_per_cm3": 7.29, "volume_Å3_per_atom": 22.92, "magnetic_order": "none", "formation_energy_with_spin_orbit_eV_per_atom": -0.433, "band_gap_with_spin_orbit_eV": 0.0, "states_at_fermi_level_with_spin_orbit_per_eV_per_atom": 0.48, "dimensions_of_bonding": 3, "is_polar": false, "nearest_neighbours_Å": {"Rh–Sn": 2.72, "Sn–Sn": 2.94, "Sc–Sn": 3.09}, "neighbours": {"Sc": "10 Sn (4 at 3.09, 4 at 3.19 and 2 at 3.34 Å) and 2 Sc at 3.75 Å", "Rh": "8 Sn (4 at 2.72 and 4 at 2.73 Å) [cube]", "Sn1": "2 Rh at 2.73 Å (104° apart), 7 Sn (4 at 3.04, 1 at 3.36 and 2 at 3.61 Å) and 2 Sc at 3.19 Å", "Sn2": "2 Rh at 2.72 Å (104° apart), 7 Sn (4 at 3.04, 1 at 3.36 and 2 at 3.59 Å) and 2 Sc at 3.19 Å", "Sn3": "6 Sn (2 at 2.94, 2 at 3.59 and 2 at 3.61 Å) and 6 Sc (4 at 3.09 and 2 at 3.34 Å) [distorted cuboctahedron]"}, "lowest_mixture_of_other_formulas": [{"formula": "ScSn2", "space_group": "I4_1/amd", "share_of_atoms": 0.444, "formation_energy_eV_per_atom": -0.473, "structure_is_from": "the Materials Project"}, {"formula": "Sn", "share_of_atoms": 0.296}, {"formula": "Sc2Rh3Sn2", "space_group": "R3m", "share_of_atoms": 0.259, "formation_energy_eV_per_atom": -0.962, "structure_is_by_analogy": true}], "energy_above_that_mixture_meV_per_atom": 25}, "structure": {"cell": {"a": 4.284, "b": 22.301, "c": 4.318}, "sites": [["Sc", "4i", 0, 0.181, 0], ["Rh", "2c", 0.5, 0, 0.5], ["Sn", "4i", 0, 0.4247, 0], ["Sn", "4j", 0, 0.0754, 0.5], ["Sn", "4j", 0, 0.2952, 0.5]], "relaxed_in": "r²SCAN", "before_relaxation": {"source": "a calculated one, made by putting other elements into a structure from the Materials Project or the Crystallography Open Database and relaxing it with the learned potential PET-OMat", "space_group": "Cmmm", "cell": {"a": 4.323, "b": 22.387, "c": 4.346}, "sites": [["Sc", "4i", 0, 0.1819, 0], ["Rh", "2c", 0.5, 0, 0.5], ["Sn", "4i", 0, 0.4244, 0], ["Sn", "4j", 0, 0.0764, 0.5], ["Sn", "4j", 0, 0.2958, 0.5]]}}, "notes_on_the_results": {"notes": ["No lower state came from starting with parallel or opposed spins."]}, "run_times": {"relaxation_and_ground_state": ["r²SCAN single point, 7 runs (9 atoms): from 9 s (160 k-points, light settings) to 23 s (480 k-points) on 4 vCPUs (AMD EPYC), summing to 2.0 min.", "r²SCAN single point, 4 runs (18 atoms, 80 k-points, spin-polarised, light settings): 12 to 15 s each on 16 vCPUs (AMD EPYC), summing to 54 s.", "r²SCAN relaxation (9 atoms, 243 k-points, 5 steps): 7 s on 16 vCPUs (AMD EPYC).", "r²SCAN single point with band energies (9 atoms, 243 k-points, bands at 226 k-points): 7 s on 16 vCPUs (AMD EPYC).", "r²SCAN single point with density of states (9 atoms, 100 k-points, 800-point k-mesh for the density of states): 11 s on 16 vCPUs (AMD EPYC).", "r²SCAN+SOC single point with density of states (9 atoms, 100 k-points, 800-point k-mesh for the density of states): 26 s on 16 vCPUs (AMD EPYC).", "Together these used 36 vCPU-minutes."]}}